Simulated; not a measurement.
{"formula": "CaCuN", "space_group": "C2/c", "property": "Bader charges", "method": {"name": "r²SCAN, with Bader's analysis of the density", "program": "our DFT code", "known_error": "In our tests on over 100 crystals, our DFT code's and VASP's mean charges of an element differed by 0.01 e in the median, and by about 0.3 e at most, in perchlorates, where our DFT code's match a calculation with all the electrons."}, "notes": ["Sites are numbered by element in the order of the structure's list, and are given only where an element's atoms differ by 0.05 e or more.", "A Bader charge is not an oxidation state: in a salt it's usually smaller, and in an alloy it also counts how the atoms share the space.", "Our own script averages the atoms' charges, and gives any maximum of the density on a bond between two like atoms of a non-metal or metalloid to those atoms."], "values": {"mean_charges_e": {"Ca": 1.46, "Cu": 0.18, "N": -1.63}, "charges_of_unlike_sites_e": {"Cu1": 0.14, "Cu2": 0.2}, "mean_basin_volumes_Å3": {"Ca": 13.2, "Cu": 16.8, "N": 16.2}}, "structure": {"cell": {"a": 13.319, "b": 5.149, "c": 8.356, "beta": 104.31}, "sites": [["Ca", "4e", 0, 0.257, 0.25], ["Ca", "8f", 0.169, 0.2389, 0.6232], ["Cu", "4c", 0.25, 0.25, 0], ["Cu", "8f", 0.0676, 0.26, 0.9213], ["N", "4a", 0, 0, 0], ["N", "8f", 0.1634, 0.4973, 0.3735]], "relaxed_in": "r²SCAN", "starting_structure": "a guess, made by putting other elements into another crystal's structure, and relaxing or resizing it with learned potentials"}, "ground_state": {"method": "r²SCAN", "program": "our DFT code", "energy_above_hull_meV_per_atom": 27, "magnetic_order": "none"}, "notes_on_the_results": {"notes": ["The remaining notes are on the crystal's structure and ground state.", "The crystal lies 27 meV per atom above another structure of this formula, one from Alexandria in space group P4_2/mmc.", "At its size, the gap in r²SCAN is typically 20 to 40% too narrow, by our tests, and can be under half the real one."]}, "run_times": {"this_property": ["Our DFT code, r²SCAN single point with Bader charges (18 atoms, 162 k-points): 24 s on 16 vCPUs (Intel Xeon)."]}}